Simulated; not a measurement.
{"material": "amorphous Ti₆₂Mg₃₈ oxide", "nominal_atomic_percent": {"Mg": 14.5, "O": 61.83, "Ti": 23.66}, "how_its_cells_were_made": "The learned potential PET-MAD-S 1.6 cooled 6 melts of about 101 atoms (starting temperature 2800 to 3300 K) at 61 to 73 K/ps, with its pressure corrected to DFT's, to 45% of their starting temperature, and then to 300 K in a few ps. VASP, in r²SCAN+rVV10 without spin, then relaxed each glass's atoms and volume at 0 K. Springs kept the hot anions from pairing. So fast a quench leaves more disorder than a real glass has, and the composition may really crystallise or unmix.", "cell": "Number 5 of 6. One cell's values scatter about the glass's.", "atoms_in_the_cell": {"Mg": 15, "O": 63, "Ti": 24}, "structure": {"method": "A learned potential's quench, last relaxed in r²SCAN+rVV10 by our DFT code.", "cubic_cell_side_angstrom": 10.368, "positions_angstrom": {"Mg": [[8.96, 6.29, 10.06], [8.15, 2.31, 4.42], [3.13, 4.87, 6.16], [5.31, 7.65, 7.34], [0.57, 9.11, 0.38], [5.41, 2.82, 6.56], [6.63, 7.64, 2.25], [4.37, 4.29, 9.02], [9.32, 5.91, 3.16], [2.54, 7.2, 8.45], [3.26, 2.63, 3.76], [0.18, 6.51, 6.52], [9.78, 1.86, 9.09], [1.82, 6.42, 3.61], [0.87, 4.67, 8.61]], "O": [[1.86, 5.72, 7.36], [4.51, 1.16, 2.54], [5.87, 7.37, 5.55], [0.2, 7.45, 2.92], [6.21, 3.63, 8.3], [9.82, 2.79, 5.25], [0.13, 5.55, 4.81], [0.15, 5.04, 0.09], [0.84, 2.78, 8.18], [7.54, 6.62, 3.78], [2.6, 4.36, 9.83], [4.49, 9.89, 0.32], [0.29, 2.54, 0.46], [0.17, 4.2, 2.59], [3.94, 9.59, 5.1], [5.18, 2.24, 0.25], [6.75, 9.95, 5.5], [7.34, 2.86, 1.08], [10.19, 10.02, 1.99], [8.45, 5.31, 1.46], [8.52, 3.58, 9.43], [8.13, 8.93, 3.15], [2.17, 10.35, 1.28], [4.68, 1.81, 4.99], [1.76, 0.34, 6.83], [9.25, 2.01, 2.34], [2.47, 4.47, 4.31], [3.63, 8.82, 7.66], [5.03, 4.64, 5.65], [2.2, 7.99, 10.3], [1.31, 1.78, 3.59], [3.66, 3.29, 7.46], [2.47, 2.52, 1.51], [4.75, 7.33, 1.03], [6.88, 1.16, 3.28], [2.53, 5.55, 1.86], [7.3, 2.13, 6.21], [5.6, 0.73, 7.78], [3.21, 1.06, 9.13], [9.19, 8.11, 5.38], [9.53, 0.59, 6.88], [5.9, 8.6, 9.0], [3.03, 8.01, 2.87], [4.45, 6.35, 8.55], [8.13, 9.16, 7.86], [7.65, 5.01, 6.06], [7.17, 6.16, 8.71], [5.37, 5.03, 0.31], [5.59, 8.92, 3.34], [9.56, 5.57, 7.97], [7.31, 7.48, 0.45], [1.16, 9.57, 4.72], [9.49, 8.2, 9.68], [5.06, 6.23, 3.36], [0.23, 0.06, 9.3], [9.35, 0.43, 4.29], [4.56, 3.76, 2.56], [0.97, 8.24, 7.29], [2.84, 7.29, 5.33], [7.85, 1.18, 8.9], [7.69, 10.19, 0.74], [6.92, 3.73, 3.63], [1.81, 2.52, 5.76]], "Ti": [[4.33, 5.46, 1.84], [6.41, 5.2, 4.69], [4.34, 7.84, 4.25], [2.38, 9.09, 6.08], [5.73, 6.68, 9.88], [4.49, 10.08, 8.75], [10.06, 8.95, 3.79], [7.47, 8.24, 4.84], [9.12, 3.71, 1.13], [5.93, 2.6, 2.29], [0.43, 1.13, 5.39], [8.38, 0.34, 2.35], [7.92, 4.78, 7.83], [3.64, 1.24, 0.76], [0.8, 1.38, 1.9], [1.59, 4.2, 0.88], [10.04, 9.44, 7.94], [5.33, 0.32, 4.28], [7.71, 8.96, 9.75], [6.86, 2.53, 9.62], [2.3, 2.06, 7.56], [0.72, 3.86, 4.4], [3.31, 8.65, 1.16], [7.49, 0.58, 7.03]]}}, "density": {"method": "The volume that VASP's r²SCAN+rVV10 gave after the learned potential's quench.", "known_error": "It was 4% from the measured density (root mean square) in 45 oxide glasses and dense films.", "g_per_cm3": 3.76}, "thermal_conductivity": {"method": "Calculated by the harmonic theory of Allen and Feldman, in r²SCAN+rVV10 without spin, by our plane-wave PAW DFT code. That relaxed the cell's atoms again at its volume, to 0.003 eV/Å, and found its force constants by perturbation theory, at 500 eV and Γ. They were interpolated to 4×4×4 wavevectors, with the long-ranged forces of the Born charges. A mode's diffusivity sums its couplings to the others by the heat flux, and we gave that sum's delta function a Gaussian's standard deviation of 1.2 meV, which is four spacings of the lower half of the modes. The modes have Bose–Einstein statistics, and the structure is frozen at every temperature. Anharmonicity, the long free paths of sound waves, any electrons' heat and a film's interfaces are left out.", "known_error": "It usually reads low, and it failed its check on films. For about 55 bulk oxide glasses at room temperature, it gave a median 0.8 of the measured value, and 0.65 to 1.1 for eight in ten. About a quarter of those were measured as diffusivities, which we multiplied by our own heat capacities. For 19 oxide and nitride films the median was 0.8 too, but that range was 0.5 to 1.6, and it predicted the changes between one laboratory's films no better than assuming none. In–Zn and In–Ga–Zn oxides read 0.45 to 0.75, and no oxide of Hf or Zr could be checked. Other temperatures are nearly unchecked, and the cold values can be much lower still, as Si₃N₄'s was at 100 K.", "at_300_k_w_per_m_k": 1.34, "along_x_y_and_z_at_300_k_w_per_m_k": [1.41, 1.28, 1.31], "by_temperature_w_per_m_k": {"100 K": 0.567, "150 K": 0.862, "200 K": 1.08, "250 K": 1.23, "300 K": 1.34, "400 K": 1.47, "500 K": 1.54, "600 K": 1.59}}, "dielectric_response": {"method": "Perturbation theory in r²SCAN+rVV10 by our DFT code, on a shifted 2×2×2 mesh, with the ions' part from the harmonic modes at Γ. One soft mode can dominate that part in a cell.", "known_error": "These weren't themselves checked against measurements. In 356 oxide cells both constants were a median 2% above those of a method in VASP, whose static constant erred by about 25% against measured oxides. That one was 1.6 to 1.8 times too high for five of nine films with much La or Zr, and only 0.4 to 0.6 of the four highest measured constants, those of Nb₂O₅, SrTa₂O₆, LaLuO₃ and a bismuth borate.", "electronic_dielectric_constant": 4.69, "static_dielectric_constant": 29.1, "mean_born_charges_e": {"Mg": 2.27, "O": -2.39, "Ti": 4.84}}, "run_times": ["r²SCAN+rVV10 relaxation, perturbation theory with a field and Allen–Feldman sums in our DFT code (102 atoms): 452 s on 16 vCPUs (AMD EPYC)."]}